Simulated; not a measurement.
{"material": "amorphous Zr₇₈Ta₂₂ oxide", "nominal_atomic_percent": {"O": 67.85, "Ta": 7.07, "Zr": 25.08}, "how_its_cells_were_made": "The learned potential PET-MAD-S 1.6 cooled 6 melts of about 100 atoms (starting temperature 3500 to 4000 K) at 77 to 88 K/ps, with its pressure corrected to DFT's, to 45% of their starting temperature, and then to 300 K in a few ps. VASP, in r²SCAN+rVV10 without spin, then relaxed each glass's atoms and volume at 0 K. Springs kept the hot anions from pairing. So fast a quench leaves more disorder than a real glass has, and the composition may really crystallise or unmix.", "cell": "Number 6 of 6. One cell's values scatter about the glass's.", "atoms_in_the_cell": {"O": 65, "Ta": 6, "Zr": 25}, "structure": {"method": "A learned potential's quench, last relaxed in r²SCAN+rVV10 by our DFT code.", "cubic_cell_side_angstrom": 10.653, "positions_angstrom": {"O": [[3.56, 8.11, 6.35], [2.1, 4.09, 8.59], [4.84, 3.95, 2.48], [6.9, 3.09, 7.64], [7.44, 0.6, 7.05], [2.97, 10.33, 4.99], [5.18, 1.13, 10.18], [3.95, 7.21, 3.18], [6.07, 8.57, 2.69], [8.11, 6.53, 8.39], [10.63, 2.62, 8.67], [2.21, 6.78, 8.78], [6.67, 8.74, 5.13], [4.57, 2.5, 8.04], [5.07, 6.34, 0.51], [2.71, 7.39, 0.7], [6.62, 5.78, 3.3], [0.57, 5.78, 7.04], [8.26, 4.05, 2.44], [9.24, 4.33, 7.61], [10.31, 8.2, 8.78], [9.6, 5.41, 4.96], [1.28, 10.12, 0.05], [10.52, 3.23, 3.43], [2.63, 4.44, 5.92], [3.51, 9.98, 1.74], [1.36, 8.86, 2.8], [0.27, 5.8, 2.74], [7.01, 0.48, 1.64], [2.32, 1.8, 0.1], [2.23, 0.84, 7.57], [4.68, 5.81, 5.51], [4.36, 3.75, 10.54], [8.98, 9.21, 3.45], [0.81, 2.76, 5.76], [8.18, 6.03, 0.76], [9.95, 0.59, 6.21], [10.0, 3.06, 0.59], [3.01, 9.38, 8.93], [10.34, 5.61, 9.97], [6.16, 3.48, 5.02], [6.09, 0.69, 4.61], [1.16, 9.14, 6.82], [6.73, 3.02, 0.72], [1.75, 6.58, 4.81], [5.82, 7.61, 7.66], [8.59, 1.3, 3.47], [8.88, 8.52, 6.54], [4.93, 10.46, 7.08], [8.28, 9.04, 0.71], [10.53, 7.77, 0.72], [2.03, 4.77, 0.68], [7.67, 1.62, 9.57], [7.35, 5.89, 5.92], [3.92, 2.33, 5.52], [8.7, 2.76, 5.58], [9.94, 0.27, 8.8], [5.22, 9.31, 10.51], [6.46, 4.72, 9.56], [2.49, 4.43, 3.3], [4.26, 5.46, 8.11], [9.73, 0.6, 1.03], [7.67, 9.16, 8.93], [2.86, 1.68, 2.83], [0.53, 0.46, 3.5]], "Ta": [[5.97, 2.84, 9.44], [10.16, 1.78, 4.6], [10.15, 9.69, 7.35], [0.23, 4.55, 8.55], [2.37, 10.61, 3.29], [3.11, 9.84, 6.97]], "Zr": [[6.25, 5.72, 7.72], [6.71, 9.27, 7.08], [10.08, 9.43, 1.92], [9.89, 4.97, 1.29], [8.78, 2.1, 7.63], [1.38, 8.21, 9.96], [3.4, 5.56, 10.02], [0.88, 4.62, 4.66], [1.94, 6.92, 2.84], [8.76, 7.57, 10.07], [2.8, 6.33, 6.78], [2.7, 2.7, 7.15], [4.64, 8.13, 1.38], [4.22, 4.07, 4.49], [3.1, 3.3, 1.53], [7.87, 4.41, 4.47], [9.22, 6.44, 6.69], [3.48, 0.06, 10.45], [6.94, 10.4, 10.39], [5.68, 7.18, 4.36], [8.35, 2.08, 1.6], [5.83, 1.77, 6.23], [0.35, 1.34, 10.28], [7.17, 10.16, 3.49], [6.38, 4.91, 1.27]]}}, "density": {"method": "The volume that VASP's r²SCAN+rVV10 gave after the learned potential's quench.", "known_error": "It was 4% from the measured density (root mean square) in 45 oxide glasses and dense films.", "g_per_cm3": 6.05}, "thermal_conductivity": {"method": "Calculated by the harmonic theory of Allen and Feldman, in r²SCAN+rVV10 without spin, by our plane-wave PAW DFT code. That relaxed the cell's atoms again at its volume, to 0.003 eV/Å, and found its force constants by perturbation theory, at 500 eV and Γ. They were interpolated to 4×4×4 wavevectors, with the long-ranged forces of the Born charges. A mode's diffusivity sums its couplings to the others by the heat flux, and we gave that sum's delta function a Gaussian's standard deviation of 1.2 meV, which is four spacings of the lower half of the modes. The modes have Bose–Einstein statistics, and the structure is frozen at every temperature. Anharmonicity, the long free paths of sound waves, any electrons' heat and a film's interfaces are left out.", "known_error": "It usually reads low, and it failed its check on films. For about 55 bulk oxide glasses at room temperature, it gave a median 0.8 of the measured value, and 0.65 to 1.1 for eight in ten. About a quarter of those were measured as diffusivities, which we multiplied by our own heat capacities. For 19 oxide and nitride films the median was 0.8 too, but that range was 0.5 to 1.6, and it predicted the changes between one laboratory's films no better than assuming none. In–Zn and In–Ga–Zn oxides read 0.45 to 0.75, and no oxide of Hf or Zr could be checked. Other temperatures are nearly unchecked, and the cold values can be much lower still, as Si₃N₄'s was at 100 K.", "at_300_k_w_per_m_k": 0.974, "along_x_y_and_z_at_300_k_w_per_m_k": [0.954, 1.02, 0.951], "by_temperature_w_per_m_k": {"100 K": 0.473, "150 K": 0.669, "200 K": 0.808, "250 K": 0.906, "300 K": 0.974, "400 K": 1.06, "500 K": 1.11, "600 K": 1.13}}, "dielectric_response": {"method": "Perturbation theory in r²SCAN+rVV10 by our DFT code, on a shifted 2×2×2 mesh, with the ions' part from the harmonic modes at Γ. One soft mode can dominate that part in a cell.", "known_error": "These weren't themselves checked against measurements. In 356 oxide cells both constants were a median 2% above those of a method in VASP, whose static constant erred by about 25% against measured oxides. That one was 1.6 to 1.8 times too high for five of nine films with much La or Zr, and only 0.4 to 0.6 of the four highest measured constants, those of Nb₂O₅, SrTa₂O₆, LaLuO₃ and a bismuth borate.", "electronic_dielectric_constant": 4.69, "static_dielectric_constant": 23.0, "mean_born_charges_e": {"O": -2.6, "Ta": 6.21, "Zr": 5.27}}, "run_times": ["r²SCAN+rVV10 relaxation, perturbation theory with a field and Allen–Feldman sums in our DFT code (96 atoms): 489 s on 16 vCPUs (AMD EPYC)."]}